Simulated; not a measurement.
{"step": "Si2H6* + Br* → SiH3SiH2* + HBr*", "face": "hexagonal MoSi₂(10-11)", "about": "Part of a network of reactions for the thermal atomic layer deposition of MoSi2 on itself. The slab was cut from the crystal at rev-vdW-DF2's lattice (a = 4.612, c = 6.600 Å), and is 6.8 Å thick, with its lowest 45% of atoms held and Si outermost. In rev-vdW-DF2 it had the lowest surface energy, by only 0.7%, of 24 endings of 6 low-index faces that aren't polar, each in its smallest cell, at chemical potentials midway between those of the film's equilibria with its two neighbouring solids. In rev-vdW-DF2's tests of this slab with Cl, CO and an adatom, a finer k-mesh than the energies' moved an energy of adsorption by up to 0.02 eV (1.5%), a wider cell (where the site was the same) by 0.02 eV (1.3%), and more held layers by 0.03 eV (2.0%), where the percentages are of those energies' mean size. The solid MoSi2 of a cycle's reactions is the usual form, against which this one's static energy is +0.028 eV an atom in rev-vdW-DF2. The film is taken to be this form of the crystal, though it may grow in another, or be amorphous.", "method": "Plane-wave PAW DFT in our DFT code. rev-vdW-DF2 made the structures and vibrations, from starts that learned potentials proposed, and r²SCAN+rVV10, optB88-vdW and RPBE are single points on those structures. optB88-vdW is close kin to rev-vdW-DF2, so their agreement shows little, and RPBE has no dispersion, so it binds large fragments too weakly. A star marks what is adsorbed. Each fragment is alone in its cell on a clean face, where a film that grows is crowded and rough. Energies are electronic, with no zero-point energy unless they say so. The slab is Mo18Si42, with its lowest 27 atoms held, in a cell of 1.07 nm² by 25 Å, with a dipole correction. Its k-mesh is 2×2 shifted for structures and 3×3 for energies, which are extrapolated from a Gaussian smearing of 0.2 eV. Each energy had a search for lower electronic states. rev-vdW-DF2's also tested for a magnet, and the other methods have spin only where it found one. Wavenumbers are with the slab held still, so by the reduced mass the stretch of a bond to one of its atoms is too low, by up to about half where that atom is much the lighter. Reactants and products are each at their lowest found, and apart, from runs that aren't among those timed here. For a metal complex that any cycle doses, a whole silane, H2, O2, O3 and N2O, that is only among the forms in which it lands from the gas. Atoms count as bonded within 1.22 times the sum of their covalent radii plus 0.1 Å, and hollows of different stacking aren't told apart.", "search": "The learned potential PET-MAD began 18 scans and 40 guesses with the bonds half made, and refined the lowest, which it also tried at 24 other places. Another learned potential climbed from 32 copies of the lowest tops. DFT tried 2 of the lowest paths, and a lower one may exist. Moves between sites and conformers are taken to be faster than the step. One calculator jumped between all these structures, which is the likely cause of any warning on its trajectory's energy.", "known_errors": ["Against 15 barriers of small molecules on Ru, Rh, Ir and NiAl, derived from measurements (three are those of functionals that match molecular beams, one of them RPBE), the mean absolute error was 0.41 eV (46% of the mean size) in rev-vdW-DF2, 0.50 (55%) in r²SCAN+rVV10, 0.35 (39%) in optB88-vdW and 0.16 (18%) in RPBE. On average rev-vdW-DF2 put the 7 from the gas 0.56 eV (77%) too low, the 5 splittings on the surface 0.29 eV (31%) too low and the 3 recombinations 0.28 eV (22%) too high. In rev-vdW-DF2, 29 differences between them of over 0.2 eV (0.87 on average) were 58% off, and 86% had the right sign. So rev-vdW-DF2 missed our pass mark (0.2 eV and 25%, with differences under 50% off and 85% right in sign). RPBE met it. Trends between faces are barely tested. No measured case had a halogen, a precursor or a large ligand, or was on Mo or a silicide.", "A random 162 steps were searched again on PET-MAD alone, about three times as hard and from another seed. In rev-vdW-DF2 its top was over 0.1 eV lower (about 14% of a typical barrier) in 24, and that much higher in 11. Only 10 of the lower ones were converged saddles that lead to the products, and those were at most 0.5 eV lower.", "As a test of the program alone, VASP made r²SCAN+rVV10 single points on the same structures for 1099 steps of smaller fragments without spin. Its barriers differed from our DFT code's by a mean 0.004 eV (0.6% of their mean size), and by at most 0.03."], "outcome": "The top is a saddle that was converged on DFT's forces, with a negative curvature along its mode. DFT relaxations from its two sides gave the structures before and after it. Those could stop at 0.05 eV/Å, so either may be a shelf and no true minimum.", "top_above_the_reactants_eV": {"rev-vdW-DF2": 1.62, "r²SCAN+rVV10": 1.69, "optB88-vdW": 1.73, "RPBE": 1.77, "range": "0.15 eV, 9% of their mean size (0.11 eV without RPBE)"}, "reaction_energy_eV": {"rev-vdW-DF2": 0.45, "r²SCAN+rVV10": 0.42, "optB88-vdW": 0.69, "RPBE": 0.64, "range": "0.27 eV, 49% of their mean size (0.27 eV without RPBE)", "signs": "agree"}, "rates": {"about": "By transition-state theory, at kT/h over the highest in free energy of the top and the two sides, with no tunnelling, diffusion or count of equivalent paths. Where two fragments meet, a constant is per site, and is to be multiplied by both coverages. The adsorbate's atoms vibrate harmonically on a rigid slab, with imaginary modes and those under 50 cm⁻¹ raised to that, which understates the entropy of what is loosely bound.", "°C": [200, 300, 400], "forward": {"rev-vdW-DF2_zero_point_change_to_the_top_eV": -0.12, "rev-vdW-DF2_prefactor_over_the_top_at_300_°C_per_s": "7.7e+11", "log10_rate_constant_per_s": {"rev-vdW-DF2": [-4.1, -1.3, 0.7], "r²SCAN+rVV10": [-4.9, -2.0, 0.1], "optB88-vdW": [-5.4, -2.3, -0.2], "RPBE": [-5.7, -2.6, -0.4], "range": [1.6, 1.3, 1.1], "range_without_RPBE": [1.3, 1.0, 0.9]}}, "backward": {"rev-vdW-DF2_zero_point_change_to_the_top_eV": -0.02, "rev-vdW-DF2_prefactor_over_the_top_at_300_°C_per_s": "3.4e+13", "log10_rate_constant_per_s": {"rev-vdW-DF2": [1.2, 3.4, 5.0], "r²SCAN+rVV10": [0.1, 2.5, 4.2], "optB88-vdW": [2.6, 4.5, 5.9], "RPBE": [1.7, 3.8, 5.3], "range": [2.5, 2.0, 1.7], "range_without_RPBE": [2.5, 2.0, 1.7]}}}, "in_rev-vdW-DF2": {"apart": {"Si2H6*": "no bond to the slab", "Br*": "Br to 1 Mo and 1 Si", "HBr*": "no bond to the slab", "SiH3SiH2*": "Si to 1 Si; Si to 1 Mo and 1 Si; H to 1 Mo and 1 Si; H to 1 Si"}, "along_the_path": {"before": {"eV_against_the_top_on_the_structures_mesh": -1.33, "parting_Si5–H8_Å": 1.65, "forming_H8–Br9_Å": 3.23, "bonded": "Si to 1 Mo; H to 1 Mo; Br to 1 Si"}, "top": {"eV_against_the_top_on_the_structures_mesh": 0.0, "parting_Si5–H8_Å": 1.85, "forming_H8–Br9_Å": 1.76, "bonded": "Si to 1 Si; Br to 1 Si"}, "after": {"eV_against_the_top_on_the_structures_mesh": -0.73, "parting_Si5–H8_Å": 4.9, "forming_H8–Br9_Å": 1.47, "bonded": "Si to 1 Mo and 1 Si"}}, "at_the_top": {"bonds_to_the_slab_Å": {"Si5–Si(s)": [2.59], "Br9–Si(s)": [2.57]}, "own_bonds_Å": {"Si1–H2": 1.49, "Si1–H3": 1.5, "Si1–H4": 1.5, "Si1–Si5": 2.37, "Si5–H6": 1.5, "Si5–H7": 1.5, "Si5–H8": 1.85, "H8–Br9": 1.76}, "bader_charge_e": -0.26, "bader_charges_e": {"Si1": 2.0, "H2": -0.65, "H3": -0.64, "H4": -0.64, "Si5": 1.31, "H6": -0.62, "H7": -0.62, "H8": -0.05, "Br9": -0.34}, "work_function_eV": {"clean": 5.07, "with_it": 4.75}, "largest_move_of_a_slab_atom_Å": 0.59, "wavenumbers_cm-1": "632i 38 58 60 87 96 118 149 169 199 337 408 424 465 504 620 673 820 845 891 904 915 2087 2106 2126 2141 2150", "structure_Å": "Si1 0.00 0.00 2.86; H2 0.88 -0.96 2.12; H3 0.00 -0.37 4.31; H4 0.54 1.39 2.71; Si5 -2.24 0.00 2.09; H6 -2.67 1.41 1.82; H7 -3.11 -0.53 3.19; H8 -2.09 -1.73 1.44; Br9 -1.43 -3.27 1.95; Si(s) -3.61 -1.04 0.15; Si(s) -1.73 -3.66 -0.57"}}, "notes": ["Si2H6* is taken as it lands from the gas, with no full bond from its Si to the slab. A form with one may be much lower, and may be the one in which it lands on another face."], "notes_on_the_results": {"doubts": ["Br* moves an atom of the slab by 0.8 Å, so it doesn't simply lie on the face as that was cut."]}, "run_times": ["a search for a fragment's poses with the learned potential PET-MAD (68 atoms): 454 s on 16 vCPUs (Intel Xeon).", "a search for a step's saddles with the learned potential PET-MAD (69 atoms): 2,203 s on 16 vCPUs (Intel Xeon).", "rev-vdW-DF2 search for a saddle and its ends in our DFT code, with the learned potential PET-MAD choosing the steps, 4 runs (69 atoms): 110 to 1,006 s each on 16 vCPUs (AMD EPYC, Intel Xeon).", "rev-vdW-DF2 relaxation of a slab in our DFT code (60 atoms): 35 s on 16 vCPUs (Intel Xeon).", "rev-vdW-DF2 single point on a slab in our DFT code, with a search for lower electronic states, 3 runs (60 to 69 atoms): 21 to 186 s each on 16 vCPUs (AMD EPYC, Intel Xeon).", "r²SCAN+rVV10 single point on a slab in our DFT code, with a search for lower electronic states, 2 runs (60 to 69 atoms): 94 to 106 s each on 16 vCPUs (AMD EPYC, Intel Xeon).", "optB88-vdW single point on a slab in our DFT code, with a search for lower electronic states, 2 runs (60 to 69 atoms): 38 to 83 s each on 16 vCPUs (Intel Xeon).", "RPBE single point on a slab in our DFT code, with a search for lower electronic states, 2 runs (60 to 69 atoms): 15 to 33 s each on 16 vCPUs (AMD EPYC, Intel Xeon).", "searches for saddles and their ends with a learned potential, and not DFT (69 atoms): 7 s on one shared H100.", "rev-vdW-DF2 force constants of an adsorbate by finite differences in our DFT code, 2 runs (69 atoms): 300 to 398 s each on 16 vCPUs (AMD EPYC)."]}